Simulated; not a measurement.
{"formula": "CaSi", "space_group": "Cmcm", "property": "surface energy and work function", "of": {"face": "(0 0 1)", "termination": "half a plane of CaSi, with CaSi at 1.95 Å beneath it as cut"}, "method": {"name": "r²SCAN on a slab", "program": "dft", "known_error": "In our r²SCAN tests, work functions were 0.2 eV too low on average and up to 0.7 (37 faces of 16 crystals), and five elements' mean surface energies within 21% of measurement; compounds' are untested."}, "notes": ["The surface stress is rough: in our test on one face of a metal, it went from 0.8 to 1.9 N/m with the mesh and the thickness.", "The cut leaves half of one plane on each side, and a face that ends in a whole plane can have very different values.", "The cut breaks 20.6 Ca–Si (3.09 to 3.17 Å), 12.3 Ca–Ca (3.54 to 3.83 Å) and 4.1 Si–Si (2.44 Å) bonds per nm², for the two new faces together.", "The slab is bare and stoichiometric. A learned potential (PET-OMat) chose its cut and starting positions, from which r²SCAN relaxed it. A reconstruction may have been missed, and no other thickness was tried."], "structure": {"cell": {"a": 4.546, "b": 10.69, "c": 3.902}, "sites": [["Ca", "4c", 0, 0.1383, 0.25], ["Si", "4c", 0, 0.4313, 0.25]], "relaxed_in": "r²SCAN", "starting_structure": "a measured one from the Crystallography Open Database", "slab": {"atoms": 32, "thickness_A": 15.6, "surface_cell": {"a": 5.81, "b": 8.66, "gamma": 75.0}}}, "values": {"surface_energy_J_per_m2": 0.91, "work_function_eV": 3.28, "tensile_surface_stress_averaged_over_directions_N_per_m": 1.2, "outer_atoms_move_out_from_slab_middle_A": {"Ca": 0.04, "Si": -0.04}}, "ground_state": {"method": "r²SCAN", "program": "dft", "energy_above_hull_meV_per_atom": 0, "magnetic_order": "none"}, "notes_on_the_results": {"notes": ["Another cut of this face gives 0.78 J/m²."]}, "run_times": {"this_property": ["The learned potential PET-OMat, first guess at the structure, which DFT may not use (4 atoms): 6 s on 4 vCPUs (Intel Xeon).", "The learned potential PET-OMat, screening and relaxations of candidate slabs, 3 runs (at most 112 atoms): from 30 s (1 face) to 68 s (12 faces) on 16 vCPUs (AMD EPYC), summing to 2.1 min.", "r²SCAN relaxation in a fixed cell (12 atoms, 80 k-points, cell with vacuum, 4 steps): 29 s on 4 vCPUs (Intel Xeon 6975P-C).", "r²SCAN relaxation in a fixed cell, 3 runs (cell with vacuum): from 14 s (16 atoms, 70 k-points, 4 steps) to 95 s (32 atoms, 35 k-points, 5 steps) on 16 vCPUs (AMD EPYC), summing to 2.1 min.", "r²SCAN single point, 4 runs: from 16 s (4 atoms, 2,448 k-points) to 41 s (4 atoms, 2,184 k-points) on 4 vCPUs, summing to 1.8 min.", "r²SCAN single point, 4 runs: from 12 s (8 atoms, 1,190 k-points) to 93 s (32 atoms, 70 k-points, cell with vacuum) on 16 vCPUs (AMD EPYC), summing to 2.4 min.", "Together these used 1.9 vCPU-hours.", "These runs were for 4 cuts of its faces together."]}}